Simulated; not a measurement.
{"formula": "RbCu2ICl2", "space_group": "P2_1/m", "property": "relaxed structure and formation energy", "method": {"name": "r²SCAN+rVV10", "program": "dft"}, "notes": ["A learned potential took the relaxation's first steps, and DFT finished it. No distortion of lower symmetry was looked for, except any that an order of spins or orbitals brings, so the crystal may be unstable against one.", "The values with spin–orbit coupling rest on a further run, with no atom moved. All the others leave it out.", "The hull is built from a list of measured and predicted phases of these elements, in the same method. Most of those were relaxed by a learned potential and then loosely by DFT, which in a few left the potential's cell as it was.", "In our tests the cohesive energies of 22 transition metals missed by 0.4 eV per atom on average, and a compound carries its elements' errors in proportion.", "A label such as Cl1 counts that element's sites, in the structure's order.", "The formation energy is relative to bcc Rb, fcc Cu, solid I₂ and Cl₂ molecules.", "Our list of phases has no other structure of this formula, so none was compared.", "r²SCAN binds monovalent Cu in halides too weakly against divalent Cu and the metal, by 0.3 to 0.5 eV for each Cu atom in our tests against measurement. So it makes the real CuCl, CuBr and CuI unstable, and halides with less Cu too stable.", "r²SCAN+rVV10 puts Cu's and Ag's filled d levels too high, so such a compound's gap is typically 1 to 2 eV too narrow, and can close."], "structure": {"cell": {"a": 7.373, "b": 5.271, "c": 8.494, "beta": 110.8}, "sites": [["Rb", "2e", 0.1718, 0.25, 0.3654], ["Cu", "4f", 0.3897, 0.5015, 0.8473], ["I", "2e", 0.721, 0.25, 0.9269], ["Cl", "2e", 0.1103, 0.25, 0.7241], ["Cl", "2e", 0.6213, 0.25, 0.3865]], "relaxed_in": "r²SCAN+rVV10", "before_relaxation": {"source": "a calculated one, made by putting other elements into a structure from the Materials Project or the Crystallography Open Database and relaxing it with the learned potential PET-OMat", "space_group": "P2_1/m", "cell": {"a": 7.578, "b": 5.354, "c": 8.867, "beta": 111.28}, "sites": [["Rb", "2e", 0.1775, 0.25, 0.3788], ["Cu", "4f", 0.3867, 0.5008, 0.8504], ["I", "2e", 0.7117, 0.25, 0.93], ["Cl", "2e", 0.1098, 0.25, 0.7275], ["Cl", "2e", 0.6146, 0.25, 0.3738]]}}, "values": {"formation_energy_eV_per_atom": -1.054, "energy_above_hull_meV_per_atom": 0, "cohesive_energy_eV_per_atom": 3.25, "band_gap_eV": 2.45, "gap_is_direct": true, "least_direct_gap_eV": 2.45, "density_g_per_cm3": 4.42, "volume_Å3_per_atom": 25.72, "magnetic_order": "none", "formation_energy_with_spin_orbit_eV_per_atom": -1.049, "band_gap_with_spin_orbit_eV": 2.4, "least_direct_gap_with_spin_orbit_eV": 2.4, "dimensions_of_bonding": 3, "is_polar": false, "nearest_neighbours_Å": {"Cu–Cl": 2.36, "Cu–I": 2.65, "Rb–Cl": 3.24}, "neighbours": {"Rb": "6 Cl at 3.24 to 3.38 Å and 3 I (2 at 3.89 and 1 at 4.02 Å) [1 more Cl at 4.13 Å]", "Cu": "2 Cl at 2.36 Å, 3 Cu (1 at 2.53, 1 at 2.62 and 1 at 2.65 Å) and 2 I at 2.65 and 2.68 Å [CuCl₂I₂ tetrahedron, angles 99 to 123°]", "I": "4 Cu (2 at 2.65 and 2 at 2.68 Å) and 3 Rb (2 at 3.89 and 1 at 4.02 Å)", "Cl1": "2 Cu at 2.36 Å (68° apart) and 3 Rb (1 at 3.24 and 2 at 3.28 Å)", "Cl2": "2 Cu at 2.36 Å (68° apart) and 3 Rb (1 at 3.25 and 2 at 3.38 Å)"}, "lowest_mixture_of_other_formulas": [{"formula": "Rb2CuCl4", "space_group": "Cmce", "share_of_atoms": 0.583, "formation_energy_eV_per_atom": -1.693, "structure_is_from": "the Materials Project"}, {"formula": "Cu4I5", "space_group": "I-4", "share_of_atoms": 0.3, "formation_energy_eV_per_atom": -0.215, "structure_is_from": "OQMD"}, {"formula": "Cu", "share_of_atoms": 0.117}], "energy_above_that_mixture_meV_per_atom": -2}, "notes_on_the_results": {"notes": ["Through its 2 I and 2 Cl, Cu shares edges with 3 Cu, and corners with 2 Cu (Cu–I–Cu 87°). That count leaves out Rb.", "No moments survive from a start with parallel spins.", "The band gap is direct, at Γ."], "on_the_method": {"known_error": "On compounds with a large volume per atom in our tests, it missed measured formation enthalpies by 0.06 eV per atom and volumes by 1.7% on average. Its competing phases and elements may have used any of our builds. Put on one zero, their energies agreed within 0.13 meV per atom in nine of ten, but about one magnetic run in fifty ended in another state."}}, "run_times": {"relaxation_and_ground_state": ["The learned potential PET-MAD, first guess at the structure, which DFT may not use (12 atoms): 13 s on 4 vCPUs (Intel Xeon).", "r²SCAN+rVV10 single point, 2 runs (12 atoms): 19 s (24 k-points) and 40 s (36 k-points, spin-polarised) on 4 vCPUs (Intel Xeon).", "r²SCAN+rVV10 single point (12 atoms, 120 k-points): 5 s on 16 vCPUs (AMD EPYC).", "r²SCAN+rVV10 relaxation (12 atoms, 36 k-points, 6 steps): 6 s on 16 vCPUs (AMD EPYC).", "r²SCAN+rVV10 single point with band energies (12 atoms, 36 k-points, bands at 92 k-points): 7 s on 16 vCPUs (AMD EPYC).", "r²SCAN+rVV10 single point with band energies (12 atoms, 36 k-points, bands at 11 k-points): 17 s on 4 vCPUs (Intel Xeon).", "r²SCAN+rVV10+SOC single point with band energies (12 atoms, 24 k-points, bands at 12 k-points): 8 s on 16 vCPUs (AMD EPYC).", "Together these used 13 vCPU-minutes."]}}